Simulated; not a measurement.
{"formula": "LiSrCuO2", "space_group": "P2/c", "property": "refractive index and optical absorption", "method": {"name": "r²SCAN by independent particles, moved to HSE06's gap, without excitons, local fields, phonons or spin–orbit coupling", "program": "dft", "known_error": "In our tests on 54 crystals with direct gaps over 1.2 eV, it missed the refractive index measured below the gap by 3% on average, while Abbe numbers were about a quarter too high, and absorption near the edge was often only half the measured."}, "notes": ["The onsets share the error of HSE06's gap. In our tests on 80 compounds of Cu or Ag, HSE06 missed the measured gap by 0.35 eV on average, and was usually too narrow.", "Coordinates of k are in the reciprocal axes of the conventional cell.", "The remaining notes are on the crystal's structure and ground state.", "r²SCAN binds monovalent Cu in oxides too weakly against divalent Cu and the metal, by about 0.1 eV for each Cu atom in our test against measurement. So it makes Cu₂O unstable against CuO and Cu, though the real one is stable.", "r²SCAN puts Cu's and Ag's filled d levels too high, so such a compound's gap is typically 0.8 to 1.5 eV too narrow, and can close."], "values": {"refractive_index_at_long_wavelengths": 2.03, "electronic_permittivity": 4.11, "refractive_index_at_589_nm": 2.1, "refractive_index_at_589_nm_by_polarisation": {"nearly perpendicular to the bc plane": 2.04, "along b": 2.08, "at 5° from c": 2.19}, "birefringence_at_long_wavelengths": 0.114, "birefringence_at_589_nm": 0.156, "abbe_number": 18, "onset_of_direct_absorption_at_1_per_μm_eV": 3.82, "onset_above_band_gap_eV": 0.37, "onset_of_direct_absorption_at_10_per_μm_eV": 4.17, "direct_absorption_at_589_nm_per_μm": 0, "efficiency_of_an_ideal_solar_cell_0.5_μm_thick_by_direct_absorption_percent": 0.2}, "structure": {"cell": {"a": 5.573, "b": 4.086, "c": 5.932, "beta": 99.74}, "sites": [["Li", "2e", 0, 0.4775, 0.25], ["Sr", "2f", 0.5, 0.7606, 0.25], ["Cu", "2a", 0, 0, 0], ["O", "4g", 0.2435, 0.2977, 0.0557]], "relaxed_in": "r²SCAN", "starting_structure": "a calculated one from the Alexandria database"}, "ground_state": {"method": "r²SCAN", "program": "dft", "energy_above_hull_meV_per_atom": 92, "magnetic_order": "none"}, "notes_on_the_results": {"notes": ["Every transition is moved up by 0.98 eV, which makes the least direct gap 3.74 eV, as in HSE06. The band gap in HSE06 is 3.45 eV, and without phonons nothing is absorbed between the two.", "The transition across r²SCAN's least direct gap, at a point near k = (0, 0.05, 0), is weak: its Kane energy 2|p|²/m is 0.39 eV, as a mean over polarisations. The first transition at that point whose mean Kane energy is 1 eV or more lies 1.59 eV higher.", "Some polarisation reaches 1 per μm at 3.75 eV, and at 4.11 eV all of them do, a spread of 0.36 eV. The first polarisation lies at 23° from c and the last at 3° from a, 80° apart.", "Up to 11 eV, the mean ε₂, smoothed by 0.1 eV, has peaks of 5.1 at 4.9 eV and 4.4 at 8.1 eV."]}, "run_times": {"this_property": ["HSE06 single point with band energies (10 atoms, 64 k-points, bands at 3 k-points): 15 s on 16 vCPUs (Intel Xeon).", "r²SCAN single point with independent-particle optics (10 atoms, 120 k-points, 60-point k-mesh for the optics, 84 bands, k·p interpolation between the k-points): 50 s on 4 vCPUs (Intel Xeon).", "r²SCAN single point with independent-particle optics (10 atoms, 120 k-points, 1 k-point for the optics, 27 empty bands): 14 s on 4 vCPUs (Intel Xeon).", "Together these used 8.3 vCPU-minutes."]}}